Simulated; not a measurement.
{"formula": "CrMn2GaC", "space_group": "P4/mmm", "property": "Bader charges", "method": {"name": "r²SCAN, with Bader's analysis of the density", "program": "our DFT code", "known_error": "In our tests on over 100 crystals, our DFT code's and VASP's mean charges of an element differed by 0.01 e in the median, and by about 0.3 e at most, in perchlorates, where our DFT code's match a calculation with all the electrons."}, "notes": ["A Bader charge is not an oxidation state: in a salt it's usually smaller, and in an alloy it also counts how the atoms share the space.", "Our own script averages the atoms' charges, and gives any maximum of the density on a bond between two like atoms of a non-metal or metalloid to those atoms.", "Electrons between the atoms, as in an electride, count as an atom's unless the density has a maximum there.", "The remaining notes are on the crystal's structure and ground state.", "r²SCAN puts the magnetic metals Cr, Fe and Co too low in energy beside many of their compounds, so one that has been made can seem unstable, most of all where that element is among its competing phases.", "r²SCAN can give a metal moments that are too large, or that the real one lacks, and can choose the wrong order."], "caution": "The crystal's structure or ground state is in some doubt; see the notes after the results.", "structure": {"cell": {"a": 3.961, "c": 3.872}, "sites": [["Cr", "1a", 0, 0, 0], ["Mn", "2e", 0, 0.5, 0.5], ["Ga", "1c", 0.5, 0.5, 0], ["C", "1b", 0, 0, 0.5]], "relaxed_in": "r²SCAN", "starting_structure": "a calculated one, made by putting other elements into a structure from the Materials Project or the Crystallography Open Database and relaxing it with the learned potential PET-OMat"}, "values": {"mean_charges_e": {"Cr": 0.77, "Mn": 0.7, "Ga": -0.44, "C": -1.74}, "mean_basin_volumes_Å3": {"Cr": 11.1, "Mn": 11.2, "Ga": 17.2, "C": 10.1}}, "ground_state": {"method": "r²SCAN", "program": "our DFT code", "energy_above_hull_meV_per_atom": 11, "magnetic_order": "antiferromagnetic"}, "notes_on_the_results": {"notes": ["The remaining notes are on the crystal's structure and ground state.", "The crystal's relaxation began in space group P4/mbm with 10 atoms in the primitive cell, and ended within 0.03 Å of the higher symmetry of space group P4/mmm.", "In its magnetic order, a distortion strains the crystal by up to 1.9%, which is averaged out in the structure that is given."]}, "run_times": {"this_property": ["Our DFT code, r²SCAN single point with Bader charges (20 atoms, 512 k-points, spin-polarised): 61 s on 16 vCPUs (AMD EPYC)."]}}